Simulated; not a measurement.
{"formula": "V12Ga3Si", "space_group": "Pmmm", "property": "relaxed structure and formation energy", "method": {"name": "r²SCAN", "program": "dft", "known_error": "On magnetic metals in our tests, it missed measured formation enthalpies by 0.08 eV per atom and volumes by 2% on average. Its competing phases and elements may have used any of our builds. Put on one zero, their energies agreed within 0.13 meV per atom in nine of ten, but about one magnetic run in fifty ended in another state."}, "notes": ["A learned potential took the relaxation's first steps, and DFT finished it. No distortion of lower symmetry was looked for, except any that an order of spins or orbitals brings, so the crystal may be unstable against one.", "The hull is built from a list of measured and predicted phases of these elements, in the same method. Most of those were relaxed by a learned potential and then loosely by DFT, which in a few left the potential's cell as it was.", "In our tests the cohesive energies of 22 transition metals missed by 0.4 eV per atom on average, and a compound carries its elements' errors in proportion.", "The states at the Fermi level are averaged over about 0.1 eV.", "A label such as V1 counts that element's sites, in the structure's order.", "The formation energy is relative to bcc V, α-Ga and diamond Si.", "Our list of phases has no other structure of this formula, so none was compared.", "r²SCAN can give a metal moments that are too large, or that the real one lacks, and can choose the wrong order."], "caution": "Some of these results are doubtful; see the notes after them.", "structure": {"cell": {"a": 4.762, "b": 4.752, "c": 9.503}, "sites": [["V", "2i", 0.2496, 0, 0], ["V", "2j", 0.2583, 0, 0.5], ["V", "2r", 0, 0.5, 0.125], ["V", "2r", 0, 0.5, 0.3762], ["V", "4v", 0.5, 0.2519, 0.257], ["Ga", "1f", 0.5, 0.5, 0], ["Ga", "2q", 0, 0, 0.2516], ["Si", "1h", 0.5, 0.5, 0.5]], "relaxed_in": "r²SCAN", "before_relaxation": {"source": "a calculated one from the Alexandria database", "space_group": "Pmmm", "cell": {"a": 4.746, "b": 4.751, "c": 9.579}, "sites": [["V", "2i", 0.2459, 0, 0], ["V", "2j", 0.2566, 0, 0.5], ["V", "2r", 0, 0.5, 0.1242], ["V", "2r", 0, 0.5, 0.3781], ["V", "4v", 0.5, 0.2569, 0.256], ["Ga", "1f", 0.5, 0.5, 0], ["Ga", "2q", 0, 0, 0.2508], ["Si", "1h", 0.5, 0.5, 0.5]]}}, "values": {"formation_energy_eV_per_atom": -0.304, "energy_above_hull_meV_per_atom": 31, "cohesive_energy_eV_per_atom": 4.63, "band_gap_eV": 0.0, "states_at_fermi_level_per_eV_per_atom": 1.19, "unenhanced_sommerfeld_coefficient_mJ_per_K2_per_mol_of_atoms": 2.79, "density_g_per_cm3": 6.55, "volume_Å3_per_atom": 13.44, "magnetic_order": "antiferromagnetic", "kind_of_order_is_decided_in_this_method": true, "net_moment_μB_per_formula_unit": 0.0, "dimensions_of_bonding": 3, "is_polar": false, "nearest_neighbours_Å": {"V–V": 2.3, "V–Si": 2.59, "V–Ga": 2.65}, "neighbours": {"V1 and V3": "10 V (2 at 2.38 to 2.39 and 8 at 2.91 to 2.97 Å) and 4 Ga at 2.66 to 2.67 Å", "V2 and V4": "10 V (2 at 2.30 to 2.46 and 8 at 2.84 to 2.92 Å), 2 Si at 2.64 to 2.66 Å and 2 Ga at 2.65 to 2.66 Å", "V5": "10 V (2 at 2.36 to 2.39 and 8 at 2.84 to 2.97 Å), 1 Si at 2.59 Å and 3 Ga (2 at 2.67 and 1 at 2.71 Å)", "Ga1 and Ga2": "12 V at 2.65 to 2.71 Å [icosahedron]", "Si": "12 V (4 at 2.59, 4 at 2.64 and 4 at 2.66 Å) [icosahedron]"}, "lowest_mixture_of_other_formulas": [{"formula": "V3Ga", "space_group": "Fm-3m", "share_of_atoms": 0.75, "formation_energy_eV_per_atom": -0.278, "structure_is_from": "our own calculations"}, {"formula": "V3Si", "space_group": "Pm-3n", "share_of_atoms": 0.25, "formation_energy_eV_per_atom": -0.509, "structure_is_from": "the Materials Project"}], "energy_above_that_mixture_meV_per_atom": 31}, "notes_on_the_results": {"notes": ["The relaxed crystal is itself among the listed phases, one from Alexandria.", "In its magnetic order, a distortion shifts atoms by up to 0.01 Å, which is averaged out in the structure that is given."]}, "run_times": {"relaxation_and_ground_state": ["The learned potential PET-OMat, first guess at the structure, which DFT may not use (16 atoms): 11 s on 4 vCPUs (AMD EPYC).", "r²SCAN single point, 3 runs (16 atoms): from 22 s (216 k-points, light settings) to 34 s (48 k-points, spin-polarised) on 4 vCPUs (AMD EPYC), summing to 79 s.", "r²SCAN single point, 49 runs (spin-polarised): from 12 s (16 atoms, 216 k-points, light settings) to 2.4 min (32 atoms, 256 k-points) on 16 vCPUs, summing to 33 min.", "r²SCAN relaxation, 6 runs (spin-polarised): from 36 s (16 atoms, 180 k-points, 6 steps) to 2.8 min (32 atoms, 90 k-points, 8 steps) on 16 vCPUs (AMD EPYC), summing to 9.4 min.", "r²SCAN single point, 4 runs (16 atoms, 216 k-points, spin-polarised, light settings): 49 to 88 s each on 16 vCPUs (AMD EPYC), summing to 4.0 min.", "r²SCAN single point with band energies (32 atoms, 256 k-points, bands at 129 k-points, spin-polarised): 4.2 min on 16 vCPUs (AMD EPYC).", "Together these used 14 vCPU-hours."]}}